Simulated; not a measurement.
{"formula": "TlRhCl6", "space_group": "C2", "property": "spin–orbit splittings at the band edges", "method": {"name": "r²SCAN with spin–orbit coupling", "program": "dft", "known_error": "In our tests on 11 semiconductors with no atom heavier than tellurium, r²SCAN's split-off energies were typically 5% under the measured ones (in Carrier and Wei, arXiv:cond-mat/0403409), while its gaps are usually too narrow, and its spin splittings have had only one test against measurement (Sakano et al., arXiv:1205.3005)."}, "notes": ["The bands, and so the gap, were made self-consistent with spin–orbit coupling, with no atom moved.", "Coordinates of k are in the reciprocal axes of the conventional cell.", "The remaining notes are on the crystal's structure and ground state.", "In our tests on compounds of Rh, Ir, Pd, Pt or Au with oxygen or a halogen, the gap in r²SCAN+rVV10 was typically 30 to 50% narrower than HSE06's, which may itself be too wide."], "values": {"r²SCAN_gap_without_the_coupling_eV": 1.89, "r²SCAN_gap_with_the_coupling_eV": 1.89, "valence_top_at": "near k = (0.51, 0.04, −0.54)", "conduction_bottom_at": "Γ", "valence_spin_splitting_meV": 10, "conduction_spin_splitting_meV": 0, "conduction_spin_splitting_coefficient_α_eV_Å": 0.05}, "structure": {"cell": {"a": 6.378, "b": 10.988, "c": 6.069, "beta": 110.1}, "sites": [["Tl", "2a", 0, 0, 0], ["Rh", "2a", 0, 0.3334, 0], ["Cl", "4c", 0.2253, 0.1839, 0.2424], ["Cl", "4c", 0.2234, 0.3322, 0.7659], ["Cl", "4c", 0.2259, 0.4834, 0.2403]], "relaxed_in": "r²SCAN+rVV10", "starting_structure": "a guess, made by putting other elements into another crystal's structure, and relaxing or resizing it with learned potentials"}, "ground_state": {"method": "r²SCAN+rVV10", "program": "dft", "energy_above_hull_meV_per_atom": 0, "magnetic_order": "none"}, "notes_on_the_results": {"notes": ["Without the coupling, neither edge is a threefold level that lies clear of the other bands, so no split-off energy is given.", "Spins at the valence edge: the band's two branches lie 9.9 meV apart. The edge is a valley away from the k-points at which time reversal makes them meet, so it has no linear coefficient. Of such points the band comes nearest to the edge at the zone-boundary point k = (0.5, 0.5, −0.5), 3.2 meV lower, near which its branches part by 2αk, with α of 0.09 eV Å roughly along [1 0 0] and next to nothing across it.", "Spins at the conduction edge: the band's two branches lie within 1 meV of each other. Near Γ they part by 2αk, with a linear coefficient α of 0.05 eV Å along [0 1 0], under 0.05 roughly along [3 0 1], and next to nothing at right angles to both. The spins point towards the point or away from it, in a radial pattern. Their component along any one axis makes up at most 58% of their squared length, with each direction of k weighted by its splitting squared. Rashba's pattern makes up 11% of the spins' squared length, with the same weights."]}, "run_times": {"this_property": ["r²SCAN single point, 2 runs (8 atoms): 13 s (60 k-points) and 29 s (192 k-points) on 4 vCPUs (Intel Xeon).", "r²SCAN single point with band energies, 2 runs (8 atoms, 60 k-points): 20 s (bands at 40 k-points) and 34 s (bands at 106 k-points) on 4 vCPUs (Intel Xeon).", "r²SCAN+SOC single point with band energies (8 atoms, 60 k-points, with a search for the band edges over many further k-points): 41 s on 16 vCPUs (Intel Xeon).", "Together these used 17 vCPU-minutes."]}}